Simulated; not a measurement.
{"formula": "Na3GaBr4", "space_group": "Cmmm", "property": "refractive index and optical absorption", "method": {"name": "r²SCAN+rVV10 by independent particles, moved to HSE06's gap, without excitons, local fields, phonons or spin–orbit coupling", "program": "dft", "known_error": "In our tests on 54 crystals with direct gaps over 1.2 eV, it missed the refractive index measured below the gap by 3% on average, while Abbe numbers were about a quarter too high, and absorption near the edge was often only half the measured."}, "notes": ["The onsets share the error of HSE06's gap. In our tests on 31 oxides and halides of Zn, Cd, Ga, In, Ge, Sn or Sb, HSE06's gap was nearly always narrower than the measured one, by 0.55 eV on average.", "Coordinates of k are in the reciprocal axes of the conventional cell.", "The remaining notes are on the crystal's structure and ground state.", "The gap of a halide in r²SCAN+rVV10 is typically 25 to 35% too narrow, by our tests."], "values": {"refractive_index_at_long_wavelengths": 1.88, "electronic_permittivity": 3.54, "refractive_index_at_589_nm": 1.94, "refractive_index_at_589_nm_by_polarisation": {"along a": 1.95, "along b": 1.94, "along c": 1.93}, "birefringence_at_long_wavelengths": 0.015, "birefringence_at_589_nm": 0.018, "abbe_number": 20, "onset_of_direct_absorption_at_1_per_μm_eV": 4.03, "onset_above_band_gap_eV": 0.08, "onset_of_direct_absorption_at_10_per_μm_eV": 4.52, "direct_absorption_at_589_nm_per_μm": 0, "efficiency_of_an_ideal_solar_cell_0.5_μm_thick_by_direct_absorption_percent": 0.0}, "structure": {"cell": {"a": 8.517, "b": 12.001, "c": 4.222}, "sites": [["Na", "2a", 0, 0, 0], ["Na", "4f", 0.25, 0.25, 0.5], ["Ga", "2b", 0.5, 0, 0], ["Br", "4h", 0.2378, 0, 0.5], ["Br", "4i", 0, 0.2443, 0]], "relaxed_in": "r²SCAN+rVV10", "starting_structure": "a calculated one from the Alexandria database"}, "ground_state": {"method": "r²SCAN+rVV10", "program": "dft", "energy_above_hull_meV_per_atom": 65, "magnetic_order": "none"}, "notes_on_the_results": {"notes": ["Every transition is moved up by 0.46 eV, which makes the least direct gap 4.02 eV, as in HSE06. The band gap in HSE06 is 3.96 eV, and without phonons nothing is absorbed between the two.", "The transition across r²SCAN+rVV10's least direct gap, at the zone-boundary point k = (0.5, 0.5, 0), is allowed: its Kane energy 2|p|²/m is 1.74 eV, as a mean over polarisations (3.8 along a, 1.4 along b and 0.00 along c).", "Some polarisation reaches 1 per μm at 4.02 eV, and at 4.48 eV all of them do, a spread of 0.46 eV. By axis, it is first reached at 4.02 eV along a, 4.04 eV along b and 4.48 eV along c.", "Up to 11 eV, the mean ε₂, smoothed by 0.1 eV, has peaks of 3.7 at 5.3 eV, 4.7 at 6.8 eV, 4.6 at 8.9 eV and 4.5 at 9.7 eV."]}, "run_times": {"this_property": ["HSE06 single point with band energies (8 atoms, 45 k-points, bands at 8 k-points): 17 s on 16 vCPUs (Intel Xeon).", "r²SCAN+rVV10 single point with independent-particle optics (8 atoms, 80 k-points, 20-point k-mesh for the optics, 74 bands, k·p interpolation between the k-points): 38 s on 4 vCPUs (Intel Xeon).", "r²SCAN+rVV10 single point with independent-particle optics (8 atoms, 80 k-points, 1 k-point for the optics, 20 empty bands): 17 s on 4 vCPUs (Intel Xeon).", "Together these used 8.2 vCPU-minutes."]}}